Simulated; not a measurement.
{"formula": "Li2CrO2", "space_group": "Immm", "property": "band gap", "method": {"name": "HSE06, without phonons or spin–orbit coupling", "program": "dft", "known_error": "In our tests on 44 magnetic insulators of 3d metals, HSE06 missed the measured gap, mostly an edge of absorption, by 0.7 eV on average, and was usually too wide."}, "notes": ["Whether the gap is direct is judged in the zone of the magnetic cell, which is twice as large as the crystal's primitive cell and folds its bands.", "Excitations within a partly filled d shell can absorb light far below this gap.", "The remaining notes are on the crystal's structure and ground state.", "r²SCAN+U can choose the wrong magnetic order, or give one to a crystal that really has none."], "caution": "The crystal's structure or ground state is in some doubt; see the notes after the results.", "values": {"band_gap_eV": 3.37, "gap_type": "indirect", "least_direct_gap_eV": 3.46, "sizes_of_the_largest_moments_within_atomic_spheres_μB": {"Cr": 2.92}}, "structure": {"cell": {"a": 2.895, "b": 3.617, "c": 9.594}, "sites": [["Li", "4i", 0, 0, 0.2844], ["Cr", "2a", 0, 0, 0], ["O", "4j", 0.5, 0, 0.1449]], "relaxed_in": "r²SCAN+U (U = 1 eV on Cr)", "starting_structure": "a calculated one from the Materials Project"}, "ground_state": {"method": "r²SCAN+U", "program": "dft", "energy_above_hull_meV_per_atom": 57, "band_gap_eV": 2.36, "magnetic_order": "antiferromagnetic"}, "notes_on_the_results": {"notes": ["The remaining notes are on the crystal's structure and ground state.", "The crystal's relaxation began in space group C2/m with 10 atoms in the primitive cell, and ended within 0.03 Å of the higher symmetry of space group Immm.", "Learned potentials relaxed some other structures of this formula and put them higher, and DFT didn't calculate them, so one may still be lower.", "The lowest calculated mixture of competing phases rests on the fitted energy of Cr, with which that metal's compounds are usually off by 0.1 eV for each of its atoms, and seldom by over 0.3. Alloys and other metal-rich compounds of Cr are left out in r²SCAN+U, and one of them might lower the mixture."]}, "run_times": {"this_property": ["HSE06 single point with band energies (10 atoms, 80 k-points, bands at 7 k-points, spin-polarised): 19 s on 16 vCPUs (Intel Xeon)."]}}